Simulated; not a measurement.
{"formula": "Mg7Si4O14(OH)2", "space_group": "C2", "property": "the elastic constants, and the bulk, shear and Young's moduli", "method": {"name": "small strains, starting from the crystal as relaxed in rVV10", "program": "VASP 6.6.1", "run_in": "rVV10", "as_run": ["VASP strained the relaxed crystal, in rVV10."], "by_quantity": ["elastic constant C₁₁, elastic constant C₁₂, elastic constant C₁₃, elastic constant C₃₃, elastic constant C₄₄, elastic constant C₆₆: rVV10; in the model cell's axes, which needn't be the real crystal's"], "in_general": "The cell is strained slightly along each independent direction, its atoms are relaxed, and the elastic constants are read from the stresses, in the ground state's own method and magnetic order. The moduli are Hill's means for a dense polycrystal at 0 K. They say how a perfect crystal gives at first, and nothing of when it yields or breaks. Our DFT code, VASP or ABINIT gives the forces and stresses, and our own scripts fit the constants to them. Outside our DFT code they also relax the atoms, and they correct VASP's stress for its cutoff.", "caveats": ["Real hydrous wadsleyite has its Mg vacancies mostly on one site, at random, with H on the O beside them. This is an ordered model of it."]}, "notes": ["VASP strained the relaxed crystal, in rVV10."], "structure": {"cell": {"a": 10.304, "b": 11.729, "c": 5.724, "beta": 126.45}, "sites": [["Mg", "2a", 0, 0, 0], ["Mg", "2a", 0, 0.2683, 0], ["Mg", "2b", 0, -0.0089, 0.5], ["Mg", "4c", 0.2206, 0.634, 0.9802], ["Mg", "4c", 0.2266, 0.3778, -0.0538], ["H", "4c", 0.067, 0.1685, 0.4118], ["Si", "4c", 0.1372, 0.5048, 0.382], ["Si", "4c", 0.1345, 0.7609, 0.3896], ["O", "4c", 0.011, 0.3997, 0.2524], ["O", "4c", 0.0045, 0.8687, 0.253], ["O", "4c", 0.0185, 0.1284, 0.7681], ["O", "4c", 0.0341, 0.6326, 0.2869], ["O", "4c", 0.2489, 0.5068, 0.2591], ["O", "4c", 0.2513, 0.5087, 0.7444], ["O", "4c", 0.2426, 0.7538, 0.2665], ["O", "4c", 0.2479, 0.7595, 0.7513]], "relaxed_in": "rVV10", "starting_structure": "a guess, made by putting two H in place of one Mg in eight in wadsleyite from the Crystallography Open Database"}, "values": {"bulk_modulus_in_GPa": 136, "shear_modulus_in_GPa": 87, "Young's_modulus_in_GPa": 215}, "notes_on_the_results": {"notes": ["Elastic constants in GPa (atoms relaxed under strains of about 1%, x along a and y in the plane of a and b): C₁₁ = 245, C₁₂ = 63.5, C₁₃ = 84.1, C₂₂ = 277, C₂₃ = 69.8, C₃₃ = 269, C₄₄ = 83.9, C₅₅ = 86.3, C₆₆ = 79.5, C₁₅ = −22.2, C₂₅ = 13.2, C₃₅ = −11.5, C₄₆ = 3.5.", "A polycrystal, by Hill's mean: bulk modulus 136 GPa, shear modulus 87.1 GPa, Young's modulus 215 GPa, Poisson's ratio 0.24."]}, "run_times": {"this_calculation": ["The learned potential PET-OMat, finite-difference Hessian to precondition DFT's relaxation, 9 runs (29 atoms): 20 to 41 s each on 4 vCPUs (AMD EPYC), summing to 4.8 min.", "VASP, rVV10 relaxation in a fixed cell for the elastic constants, 9 runs (29 atoms, 72 k-points): from 3.6 min (2 steps) to 14 min (4 steps) on 32 vCPUs, summing to 70 min.", "Together these used 38 vCPU-hours."]}}